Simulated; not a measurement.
{"formula": "SrGaAs", "space_group": "Pnma", "property": "shifts of the vibrations at Γ with pressure", "method": {"name": "harmonic modes at Γ, from force constants by displacements in r²SCAN+rVV10, in cells with 2% less and more volume, with the shape and atoms relaxed", "program": "The DFT code, with our own scripts for the modes and their slopes", "known_error": "In our only test on a metal, Sb, the slope was nearly twice the measured one, while in 14 insulators without moments, half of 62 measured slopes, all under 10 cm⁻¹ per GPa, were met within 0.4."}, "notes": ["A Grüneisen parameter is −d ln ν/d ln V, and a slope is that times the frequency over the bulk modulus, both at zero pressure and 0 K.", "Under 50 cm⁻¹ neither a Grüneisen parameter nor a slope counts as a value, since a small error in the forces can change them much.", "In our tests, two codes' Grüneisen parameters differed by up to 0.15 for lines above 170 cm⁻¹, and mostly by up to 0.4 for those from 90 to 150, and none under 90 was compared. For a line near 90 cm⁻¹ that pressure softens fast, they were −5.9 and −4.4.", "In our tests on 20 non-magnetic metals in r²SCAN, 1.5 times the k-points along each axis changed the highest line's Grüneisen parameter by 3% or less in 18, and by 10 and 14% in the other two.", "The k-points can move a metal's low modes far: in our tests a denser mesh raised one by half in one metal, and made a large imaginary one real in another."], "caution": "Some of these results are doubtful; see the notes after them.", "structure": {"cell": {"a": 7.474, "b": 4.648, "c": 8.845}, "sites": [["Sr", "4c", 0.1279, 0.25, 0.1651], ["Ga", "4c", 0.4917, 0.25, 0.9299], ["As", "4c", 0.1611, 0.25, 0.8203]], "relaxed_in": "r²SCAN+rVV10", "starting_structure": "a calculated one from the Alexandria database"}, "values": {"highest_mode_slope_cm-1_per_GPa": 8.2, "highest_mode_gruneisen_parameter": 1.78, "least_gruneisen_parameter_of_modes_from_50_cm-1": -3.6, "modes": [{"frequency_cm-1": 47, "symmetry": "B1g", "allowed_in": "Raman", "gruneisen_parameter": null, "slope_cm-1_per_GPa": null, "kinetic_energy_and_motion": "As 52%, Sr 46%"}, {"frequency_cm-1": 50, "symmetry": "B2u", "allowed_in": "infrared", "gruneisen_parameter": null, "slope_cm-1_per_GPa": null, "kinetic_energy_and_motion": "Ga 68%, As 23%"}, {"frequency_cm-1": 62, "symmetry": "Au", "allowed_in": "neither Raman nor infrared", "gruneisen_parameter": 0.7, "slope_cm-1_per_GPa": 0.9, "kinetic_energy_and_motion": "Ga 94%"}, {"frequency_cm-1": 65, "symmetry": "Ag", "allowed_in": "Raman", "gruneisen_parameter": 0.8, "slope_cm-1_per_GPa": 1.1, "kinetic_energy_and_motion": "Sr 62%, As 32%"}, {"frequency_cm-1": 78, "symmetry": "B3u", "allowed_in": "infrared", "gruneisen_parameter": 1.3, "slope_cm-1_per_GPa": 2.1, "kinetic_energy_and_motion": "Sr 49%, As 29%, Ga 22%"}, {"frequency_cm-1": 98, "symmetry": "B3u", "allowed_in": "infrared", "gruneisen_parameter": 1.9, "slope_cm-1_per_GPa": 4.0, "kinetic_energy_and_motion": "Sr 55%, Ga 42%"}, {"frequency_cm-1": 98, "symmetry": "Ag", "allowed_in": "Raman", "gruneisen_parameter": 1.1, "slope_cm-1_per_GPa": 2.3, "kinetic_energy_and_motion": "Sr 77%, As 23%"}, {"frequency_cm-1": 99, "symmetry": "B1u", "allowed_in": "infrared", "gruneisen_parameter": 1.4, "slope_cm-1_per_GPa": 3.0, "kinetic_energy_and_motion": "Ga 71%, Sr 20%"}, {"frequency_cm-1": 105, "symmetry": "B2g", "allowed_in": "Raman", "gruneisen_parameter": 1.1, "slope_cm-1_per_GPa": 2.6, "kinetic_energy_and_motion": "Sr 74%, As 15%"}, {"frequency_cm-1": 108, "symmetry": "Au", "allowed_in": "neither Raman nor infrared", "gruneisen_parameter": 1.7, "slope_cm-1_per_GPa": 3.9, "kinetic_energy_and_motion": "Sr 49%, As 45%"}, {"frequency_cm-1": 111, "symmetry": "Ag", "allowed_in": "Raman", "gruneisen_parameter": 1.2, "slope_cm-1_per_GPa": 2.8, "kinetic_energy_and_motion": "Ga 74%"}, {"frequency_cm-1": 113, "symmetry": "B3g", "allowed_in": "Raman", "gruneisen_parameter": 1.9, "slope_cm-1_per_GPa": 4.6, "kinetic_energy_and_motion": "Sr 59%, As 40%"}, {"frequency_cm-1": 117, "symmetry": "B2g", "allowed_in": "Raman", "gruneisen_parameter": 0.9, "slope_cm-1_per_GPa": 2.3, "kinetic_energy_and_motion": "Ga 68%, Sr 28%"}, {"frequency_cm-1": 123, "symmetry": "B1u", "allowed_in": "infrared", "gruneisen_parameter": 1.6, "slope_cm-1_per_GPa": 4.2, "kinetic_energy_and_motion": "Sr 69%, Ga 26%"}, {"frequency_cm-1": 124, "symmetry": "Au", "allowed_in": "neither Raman nor infrared", "gruneisen_parameter": 1.7, "slope_cm-1_per_GPa": 4.5, "kinetic_energy_and_motion": "As 54%, Sr 45%"}, {"frequency_cm-1": 126, "symmetry": "B3g", "allowed_in": "Raman", "gruneisen_parameter": 1.3, "slope_cm-1_per_GPa": 3.6, "kinetic_energy_and_motion": "As 60%, Sr 40%"}, {"frequency_cm-1": 138, "symmetry": "B1u", "allowed_in": "infrared", "gruneisen_parameter": 1.7, "slope_cm-1_per_GPa": 5.1, "kinetic_energy_and_motion": "Sr 53%, Ga 34%"}, {"frequency_cm-1": 141, "symmetry": "B2g", "allowed_in": "Raman", "gruneisen_parameter": 1.7, "slope_cm-1_per_GPa": 5.0, "kinetic_energy_and_motion": "Ga 42%, As 30%, Sr 28%"}, {"frequency_cm-1": 142, "symmetry": "B3u", "allowed_in": "infrared", "gruneisen_parameter": 1.4, "slope_cm-1_per_GPa": 4.3, "kinetic_energy_and_motion": "Ga 54%, Sr 33%"}, {"frequency_cm-1": 152, "symmetry": "B3u", "allowed_in": "infrared", "gruneisen_parameter": 1.6, "slope_cm-1_per_GPa": 5.2, "kinetic_energy_and_motion": "As 60%, Ga 23%, Sr 17%"}, {"frequency_cm-1": 153, "symmetry": "B2g", "allowed_in": "Raman", "gruneisen_parameter": 1.2, "slope_cm-1_per_GPa": 4.0, "kinetic_energy_and_motion": "Sr 50%, As 37%"}, {"frequency_cm-1": 155, "symmetry": "B2u", "allowed_in": "infrared", "gruneisen_parameter": 1.7, "slope_cm-1_per_GPa": 5.7, "kinetic_energy_and_motion": "Sr 54%, As 45%"}, {"frequency_cm-1": 160, "symmetry": "B1g", "allowed_in": "Raman", "gruneisen_parameter": 1.7, "slope_cm-1_per_GPa": 5.8, "kinetic_energy_and_motion": "Sr 48%, As 48%"}, {"frequency_cm-1": 162, "symmetry": "Ag", "allowed_in": "Raman", "gruneisen_parameter": 1.6, "slope_cm-1_per_GPa": 5.7, "kinetic_energy_and_motion": "As 55%, Sr 23%, Ga 22%; stretches Ga–As"}, {"frequency_cm-1": 169, "symmetry": "Ag", "allowed_in": "Raman", "gruneisen_parameter": 1.3, "slope_cm-1_per_GPa": 4.7, "kinetic_energy_and_motion": "Ga 51%, As 33%, Sr 17%"}, {"frequency_cm-1": 175, "symmetry": "B2g", "allowed_in": "Raman", "gruneisen_parameter": 1.25, "slope_cm-1_per_GPa": 4.7, "kinetic_energy_and_motion": "As 62%, Ga 19%, Sr 19%; stretches Ga–As"}, {"frequency_cm-1": 176, "symmetry": "B1u", "allowed_in": "infrared", "gruneisen_parameter": 1.36, "slope_cm-1_per_GPa": 5.1, "kinetic_energy_and_motion": "As 80%, Sr 16%"}, {"frequency_cm-1": 196, "symmetry": "B3u", "allowed_in": "infrared", "gruneisen_parameter": 1.82, "slope_cm-1_per_GPa": 7.7, "kinetic_energy_and_motion": "As 63%, Ga 29%; stretches Ga–As"}, {"frequency_cm-1": 197, "symmetry": "B1g", "allowed_in": "Raman", "gruneisen_parameter": 1.7, "slope_cm-1_per_GPa": 7.2, "kinetic_energy_and_motion": "Ga 94%"}, {"frequency_cm-1": 198, "symmetry": "B1u", "allowed_in": "infrared", "gruneisen_parameter": 1.6, "slope_cm-1_per_GPa": 6.8, "kinetic_energy_and_motion": "As 60%, Ga 35%; stretches Ga–As"}, {"frequency_cm-1": 208, "symmetry": "Ag", "allowed_in": "Raman", "gruneisen_parameter": 1.7, "slope_cm-1_per_GPa": 7.6, "kinetic_energy_and_motion": "Ga 48%, As 45%; stretches Ga–As"}, {"frequency_cm-1": 210, "symmetry": "B3g", "allowed_in": "Raman", "gruneisen_parameter": 1.42, "slope_cm-1_per_GPa": 6.4, "kinetic_energy_and_motion": "Ga 99%"}, {"frequency_cm-1": 215, "symmetry": "B2g", "allowed_in": "Raman", "gruneisen_parameter": 1.78, "slope_cm-1_per_GPa": 8.2, "kinetic_energy_and_motion": "As 51%, Ga 48%; stretches Ga–As"}], "bulk_modulus_GPa": 47, "percent_change_of_axes_for_1_percent_of_volume": {"a": 0.4, "b": 0.29, "c": 0.31}}, "ground_state": {"method": "r²SCAN+rVV10", "program": "dft", "energy_above_hull_meV_per_atom": 19, "magnetic_order": "none"}, "notes_on_the_results": {"notes": ["If it's really a metal, free electrons largely hide the infrared lines.", "A separate calculation of its harmonic spectrum, by frozen waves, found no imaginary mode at its own wavevectors.", "The remaining notes are on the crystal's structure and ground state.", "The ground state's bands, in r²SCAN+rVV10, touch or overlap only slightly, and that functional can close a real gap."]}, "run_times": {"this_property": ["r²SCAN+rVV10 relaxation in a fixed cell, 8 runs (12 atoms, 280 k-points): from 11 s (3 steps) to 54 s (2 steps) on 16 vCPUs, summing to 3.7 min.", "r²SCAN+rVV10 finite-difference Γ-point phonons with their ground state, 3 runs (12 atoms, 280 k-points): 6.9 to 10 min each on 16 vCPUs (Intel Xeon), summing to 24 min.", "Together these used 7.5 vCPU-hours."]}}